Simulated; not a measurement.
{"formula": "NbPd2Pt9", "space_group": "P4/mmm", "property": "plasma frequency and Fermi velocity", "method": {"name": "r²SCAN", "program": "The DFT code and BoltzTraP2 26.3.1", "known_error": "In our tests on 28 metals, its plasma frequencies missed the measured ones by 13% in the median and were mostly too high, most of all in the magnets Fe and FeSn, at 1.7 and 2.6 times the measured."}, "notes": ["BoltzTraP2 interpolated the bands from 5000 irreducible k-points. The sums over the Fermi surface are at 300 K, without spin–orbit coupling. The plasma frequency is Drude's, unscreened. All electrons are taken to have one mean free path λ, which isn't calculated. Correlations that make electrons heavier are left out."], "structure": {"cell": {"a": 3.948, "c": 11.805}, "sites": [["Nb", "1a", 0, 0, 0], ["Pd", "2g", 0, 0, 0.3353], ["Pt", "1c", 0.5, 0.5, 0], ["Pt", "2e", 0, 0.5, 0.5], ["Pt", "2h", 0.5, 0.5, 0.3317], ["Pt", "4i", 0, 0.5, 0.1629]], "relaxed_in": "r²SCAN", "starting_structure": "a calculated one from the Alexandria database"}, "values": {"plasma_frequency_eV": 4.2, "rms_fermi_velocity_1e5_m_per_s": 3.03, "resistivity_times_mean_free_path_1e-16_ohm_m2": 9.62, "lowest_plasma_frequency_eV": 3.54, "highest_plasma_frequency_eV": 4.49, "resistivity_times_mean_free_path_along_best_axis_1e-16_ohm_m2": 8.74, "resistivity_times_mean_free_path_along_worst_axis_1e-16_ohm_m2": 12.0}, "ground_state": {"method": "r²SCAN", "program": "dft", "energy_above_hull_meV_per_atom": 32, "magnetic_order": "none"}, "notes_on_the_results": {"notes": ["The plasma frequency is 4.49 eV in the ab plane and 3.54 along c, with a root mean square of 4.20. On their own k-mesh, these sums have 1.13 states per eV and atom at the Fermi level.", "The resistivity times λ is 8.74 × 10⁻¹⁶ Ω m² in the ab plane and 12.0 along c, with a harmonic mean of 9.62."]}, "run_times": {"this_property": ["r²SCAN single point with band energies (12 atoms, 256 k-points, bands at 56 k-points): 32 s on 4 vCPUs (Intel Xeon).", "r²SCAN single point with band energies, 18 runs (12 atoms, 256 k-points): from 9 s (bands at 126 k-points) to 47 s (bands at 714 k-points) on 16 vCPUs, summing to 6.8 min.", "BoltzTraP2, band interpolation and Boltzmann transport, 5 runs (12 atoms): from 3 s (14 bands, 56 irreducible k-points) to 30 s (14 bands, 1,800 irreducible k-points) on 4 vCPUs (AMD EPYC), summing to 48 s.", "BoltzTraP2, band interpolation and Boltzmann transport (12 atoms, 14 bands, 5,000 irreducible k-points): 2.1 min on 32 vCPUs (Intel Xeon).", "Together these used 3.0 vCPU-hours."]}}